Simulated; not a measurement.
{"formula": "PuCu2Si2", "space_group": "I4/mmm", "property": "altermagnetism and spin splitting", "method": {"name": "r²SCAN", "program": "dft", "known_error": "Its classing of a given order agreed with a second analysis for all 137 antiferromagnets in our tests, so it is as sure as the calculated order and structure."}, "notes": ["These values belong to the calculated collinear order, which may well not be the real one, and another order would have others.", "The values leave out spin–orbit coupling.", "The remaining notes are on the crystal's structure and ground state.", "A partly filled 5f shell has several states in r²SCAN, and a calculation can end in one that is up to 0.1 eV per atom above the lowest, with another gap and another ranking of the magnetic orders. In our tests, r²SCAN's volumes for metals with moments on plutonium ran from 6% too small to 10% too large.", "The moments on plutonium are the spins alone, without the orbital moment, which opposes the spin and is usually as large or larger. The real moments on plutonium, and their order, may be quite different, and in many such metals they vanish. With five 5f electrons plutonium's real moment is about 1 μB at most, and with six it is zero, so a larger spin here doesn't mean a larger real moment.", "DFT can miss strong correlation in the 5f bands of plutonium, so the real states at the Fermi level may be quite different.", "r²SCAN can give a metal moments that are too large, or that the real one lacks, and can choose the wrong order."], "caution": "The crystal's structure or ground state is in some doubt; see the notes after the results.", "structure": {"cell": {"a": 4.011, "c": 9.839}, "sites": [["Pu", "2a", 0, 0, 0], ["Cu", "4d", 0, 0.5, 0.25], ["Si", "4e", 0, 0, 0.3804]], "relaxed_in": "r²SCAN", "starting_structure": "a calculated one from the Materials Project"}, "values": {"is_altermagnet": false, "largest_spin_moment_within_a_sphere_μB": 4.84}, "ground_state": {"method": "r²SCAN", "program": "dft", "energy_above_hull_meV_per_atom": 0, "magnetic_order": "antiferromagnetic"}, "notes_on_the_results": {"notes": ["In the calculated order, spins are opposed in 3/4 of the Pu–Pu pairs at 4.01 Å and in half at 5.68 Å. The real crystal's pattern can be another.", "It isn't an altermagnet, since a translation takes one spin's atoms to the other's, which makes the two spins' bands the same at every k-point. None of the orders that were searched is one.", "The remaining notes are on the crystal's structure and ground state.", "Spin–orbit coupling takes the ground state's density of states at the Fermi level from 0.34 to 0.51 per eV per atom. So large a change may come from a sharp peak, and is then unreliable."]}}